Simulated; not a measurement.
{"formula": "IrZnIn2", "space_group": "P6_3/mmc", "property": "optical response and colour of a metal", "method": {"name": "r²SCAN", "program": "dft", "known_error": "In our tests on 21 metals, its reflectance near 633 nm missed the measured one by 4 percentage points in the median, but by 19 to 28 in copper, TiN and AuAl₂, and in an earlier test by 38 in VN."}, "notes": ["The spectrum is that of independent particles, without local fields or spin–orbit coupling. The free electrons' damping isn't calculated, but taken as 0.1 eV. The transitions between bands are smeared by 0.1 eV, and their lifetimes, which would smooth peaks and dips, are left out.", "A reflectance is a flat surface's at normal incidence, and the colour is that of its mirror reflection in daylight. They and ε are means over polarisations. The film is free-standing and has that mean ε, and the sunlight is AM1.5G. The sphere is far smaller than the wavelength, and a value for a range is a mean over photon energy. The dip is the lowest clear local minimum from 390 to 750 nm, and its place is only rough.", "The lowest plasmon is taken as the first energy at which ε₁ rises through zero with an ε₂ under 2, or under 5 if that zero is sharp. The strongest peak of energy loss can lie far higher. Over 8 eV ε₁ often grazes zero, so the plasmon can be many eV wide, and another zero could have counted. Its energy hasn't been tested against measurement."], "values": {"unscreened_plasma_energy_of_free_electrons_eV": 4.95, "least_unscreened_plasma_energy_over_polarisations_eV": 3.4, "polarisation_of_plasmon_and_onset": "across c", "lowest_plasmon_eV": 14.13, "interband_onset_eV": null, "reflectance_percent": {"450 nm": 47, "550 nm": 49, "633 nm": 44, "650 nm": 43}, "permittivity_at_633_nm": {"ε1": 11, "ε2": 15}, "dip_in_reflectance": {"wavelength_nm": 740, "reflectance_percent": 40}, "interband_ε2": {"0.5 eV": 12, "0.75 eV": 14, "1 eV": 15, "1.25 eV": 14, "1.5 eV": 11, "2 eV": 15, "3 eV": 15, "5 eV": 16}, "colour_CIELAB": {"L*": 75, "a*": -5, "b*": 1, "C*": 5}, "sunlight_absorbed_by_an_opaque_piece_percent": 49, "daylight_through_a_10_nm_film_percent": 24, "width_of_hyperbolic_range_eV": 0.0, "absorption_of_a_small_sphere_in_water_um2_per_um3": {"400 to 700 nm": 13, "700 to 1350 nm": 7.0}, "mean_interband_ε2_from_800_to_2500_nm": 14}, "structure": {"cell": {"a": 4.443, "c": 8.602}, "sites": [["Ir", "2c", "1/3", "2/3", 0.25], ["Zn", "2b", 0, 0, 0.25], ["In", "4f", "1/3", "2/3", 0.5818]], "relaxed_in": "r²SCAN", "starting_structure": "a calculated one from the Alexandria database"}, "ground_state": {"method": "r²SCAN", "program": "dft", "energy_above_hull_meV_per_atom": 54, "magnetic_order": "none"}, "notes_on_the_results": {"notes": ["The free electrons' plasma energy is 4.95 eV (5.6 across c and 3.4 along c). The plasmon is given for light polarised across c, where the crystal conducts best. That polarisation's ε₁ first rises through zero at 1.58 eV, but with an ε₂ of 11 that is too damped to count as a plasmon. The lowest zero that is sharp, or has little loss, is the plasmon at 14.13 eV.", "Up to 8 eV, the mean ε₂ of the transitions between bands has local peaks of 16 at 0.9 eV, 19 at 2.4 eV and 16 at 4.5 eV. For light polarised across c, the ε₂ of the transitions between bands is already over 1 at 0.3 eV, the lowest energy that is looked at, so no onset is given. A clear window, in which it stays under 1 just above the plasmon, is looked for only where the plasmon lies under 5 eV.", "Between 0.5 and 5 eV, a small sphere of it in water absorbs with its most prominent peak at 3.88 eV, where its cross-section for each volume is 28 μm² per μm³ and ε is −0.46 + 13i for the polarisation that absorbs most. The sphere's plasmon needs ε₁ near −3.5 and a small ε₂.", "From 0.79 eV to 1.57 eV, ε₁ is negative for one polarisation and positive for another, and that is the widest of several such stretches. But to count as hyperbolic it has to be larger in size than ε₂ in both, and no such range is 0.05 eV wide. Within that stretch it comes nearest at 0.86 eV, where ε is −19 + 26i across c and 4.7 + 6.0i along c."]}, "run_times": {"this_property": ["r²SCAN single point with independent-particle optics (8 atoms, 500 k-points, 110 bands, k·p interpolation between the k-points): 63 s on 4 vCPUs (AMD EPYC)."]}}